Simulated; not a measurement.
{"formula": "TaMnCoAl", "space_group": "F-43m", "property": "infrared spectrum", "method": {"name": "r²SCAN, from the harmonic vibrations at Γ and the Born charges", "program": "dft", "known_error": "In our tests of r²SCAN on 200 measured infrared and Raman lines of 41 crystals, half of the frequencies were within 1.6% and nine in ten within 7%, soft ones worst, but no intensity was compared with a measurement."}, "notes": ["By symmetry, the optical modes are 3T2, seen in both Raman and infrared spectra.", "The lines are at their harmonic, transverse frequencies. Stability away from Γ wasn't calculated. Intensities are areas, averaged over directions and for a mole of the formula as it's written. A relative one has the largest as 100. Only the main shares of the kinetic energy are given.", "The values leave out spin–orbit coupling.", "The remaining notes are on the crystal's structure and ground state.", "r²SCAN puts the magnetic metals Cr, Fe and Co too low in energy beside many of their compounds, so one that has been made can seem unstable, most of all where that element is among its competing phases.", "In an intermetallic compound, boride, carbide or silicide of a transition metal, the gap in r²SCAN can be too wide as well as too narrow."], "caution": "Some of these results are doubtful; see the notes after them.", "values": {"infrared_active_lines": 3, "strongest_line_cm-1": 214, "its_intensity_km_per_mol": 2358, "total_intensity_km_per_mol": 4416, "highest_polar_longitudinal_frequency_cm-1": 382, "lines": [{"frequency_cm-1": 214, "symmetry": "T2", "relative_intensity": 100, "raman_active": true, "kinetic_energy": "Ta 42%, Co 36%, Mn 18%"}, {"frequency_cm-1": 296, "symmetry": "T2", "relative_intensity": 0, "raman_active": true, "kinetic_energy": "Mn 49%, Co 45%"}, {"frequency_cm-1": 343, "symmetry": "T2", "relative_intensity": 87, "raman_active": true, "kinetic_energy": "Al 82%, Mn 16%"}]}, "structure": {"cell": {"a": 5.898}, "sites": [["Ta", "4a", 0, 0, 0], ["Mn", "4c", 0.25, 0.25, 0.25], ["Co", "4d", 0.75, 0.75, 0.75], ["Al", "4b", 0.5, 0.5, 0.5]], "relaxed_in": "r²SCAN", "starting_structure": "a calculated one from the Open Quantum Materials Database"}, "ground_state": {"method": "r²SCAN", "program": "dft", "energy_above_hull_meV_per_atom": 59, "magnetic_order": "none"}, "notes_on_the_results": {"notes": ["The second strongest line, at 343 cm⁻¹, is 87% as strong as the strongest, so a small error could make them change places.", "The Born charges, as means over directions and each element's atoms, are 7.01 for Ta, −5.46 for Mn, −4.58 for Co and 3.03 for Al. A flat surface's strongest phonon polariton, at which the permittivity is −1, lies at 381 cm⁻¹, and most of its motion is that of lines of higher frequency than the one at 214 cm⁻¹."]}, "run_times": {"this_property": ["r²SCAN DFPT Γ-point phonons, permittivity and Born charges with their ground state (4 atoms, 9×9×9 k-mesh, further k-points of its own for the field's response): 42 s on 4 vCPUs (Intel Xeon)."]}}